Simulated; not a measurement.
{"series": "Ti through monolayer h-BN with no defect, under biaxial tension", "what_changes": "the strain", "about": "These values are gathered from the members' own records, and the series may have further members that aren't given here. A pair of members is compared in the methods that have both. The methods disagree on it if two put it in opposite orders, each by more than any stated margin, and it's otherwise too close to tell if one is within that margin. Signs are counted likewise. A percentage is null where the mean size is within the margin. Agreement between methods doesn't show that they're right.", "quantities": [{"quantity": "the barrier for one neutral atom to pass through, from where it lands on the upper face (0 where it falls into the opening; a low one can hide a deep trap, as it leaves out the energy to get away), in eV", "methods_and_checks": ["Plane-wave PAW DFT in our DFT code, on a neutral, free-standing sheet. r²SCAN+rVV10 (in TaS₂ and NbS₂, rev-vdW-DF2) relaxed the minima and paths, which the learned potential PET-MAD-S 1.6 proposed, and the other functionals are single points at its structures. The barriers are unchecked, as we found no measured one for a metal's passage through a known opening. Against related measurements, mostly on supported sheets or bulk crystals, r²SCAN+rVV10 missed two of our marks. Taking a top under the free atom's energy plus 0.3 eV as passable, it gave 4 of 5 reported outcomes (3 of them inferred with DFT's help), but not the only one that was blocked, Au at bilayer silica. For K on graphene it gave a binding 46% (0.46 eV) stronger, and a height just over 7% lower, than those on graphite, against marks of 25% and 7%. It met our marks on 6 bond lengths in graphene's holes (1.2% off on average; 4 are EXAFS fits of N-doped carbon powders) and on adatoms' sites and magnetism (5 of 6 right, but not Co's site). The search can miss a lower path or minimum. A second one, with other random starts and twice the effort, moved 5 of 58 random cases' barriers by over 0.1 eV: one down by 0.4 eV (53%), and four up by 8 to 14%. Another learned potential led DFT to a barrier over 0.1 eV lower in 2 of 27 (by 4 to 5%), and to such a deeper minimum in 1 of 28 (by 7% of its binding). Cells about twice as large moved 10 barriers by 0.05 eV on average (1.5% of their mean, but 45% of the smallest), and their binding energies by up to 7%, though the cases that depend most on the k-mesh weren't among them. In 4 cases VASP, on the same structures, differed by up to 0.02 eV in the barrier (at most 8%) and up to 0.13 eV in the binding energy (29% of that one)."], "members": [{"member": "0%", "note": "In r²SCAN+rVV10 the cell's moment is 4 μB at the upper landing and 2 at the top, so the barrier assumes that the spin changes freely on the way.", "r²SCAN+rVV10": 4.65, "HSE06+rVV10": 5.1, "rev-vdW-DF2": 4.29, "RPBE": 4.2}, {"member": "2%", "note": "In r²SCAN+rVV10 the cell's moment is 4 μB at the upper landing and 0 at the top, so the barrier assumes that the spin changes freely on the way.", "r²SCAN+rVV10": 4.9, "HSE06+rVV10": 5.11, "rev-vdW-DF2": 4.58, "RPBE": 4.58}, {"member": "4%", "note": "In r²SCAN+rVV10 the cell's moment is 4 μB at the upper landing and 2 at the top, so the barrier assumes that the spin changes freely on the way.", "r²SCAN+rVV10": 3.21, "HSE06+rVV10": 3.37, "rev-vdW-DF2": 2.98, "RPBE": 3.22}, {"member": "6%", "note": "In r²SCAN+rVV10 the cell's moment is 4 μB at the upper landing and 0 at the top, so the barrier assumes that the spin changes freely on the way.", "r²SCAN+rVV10": 3.03, "HSE06+rVV10": 3.08, "rev-vdW-DF2": 2.94, "RPBE": 3.15}], "agreement": {"margin": 0.1, "all methods": {"on_each_member's_sign": {"agree": 4, "disagree": 0}, "on_each_pair's_order": {"agree": 4, "disagree": 0, "too_close_to_tell": 2}}, "HSE06+rVV10 against r²SCAN+rVV10": {"on_each_member's_sign": {"agree": 4, "disagree": 0}, "on_each_pair's_order": {"agree": 5, "disagree": 0, "too_close_to_tell": 1}, "mean_difference": 0.217, "mean_absolute_difference_as_percent_of_the_mean_size": 5.5, "mean_absolute_difference_in_changes_between_members_as_percent_of_their_mean_size": 17.7}, "rev-vdW-DF2 against r²SCAN+rVV10": {"on_each_member's_sign": {"agree": 4, "disagree": 0}, "on_each_pair's_order": {"agree": 5, "disagree": 0, "too_close_to_tell": 1}, "mean_difference": -0.25, "mean_absolute_difference_as_percent_of_the_mean_size": 6.3, "mean_absolute_difference_in_changes_between_members_as_percent_of_their_mean_size": 12.8}, "RPBE against r²SCAN+rVV10": {"on_each_member's_sign": {"agree": 4, "disagree": 0}, "on_each_pair's_order": {"agree": 5, "disagree": 0, "too_close_to_tell": 1}, "mean_difference": -0.16, "mean_absolute_difference_as_percent_of_the_mean_size": 5.7, "mean_absolute_difference_in_changes_between_members_as_percent_of_their_mean_size": 28.9}}}, {"quantity": "the atom's binding energy in the deepest minimum that was found at the opening with the sheet's atoms in their places, from the free atom (positive where it binds), in eV", "methods_and_checks": ["Plane-wave PAW DFT in our DFT code, on a neutral, free-standing sheet. r²SCAN+rVV10 (in TaS₂ and NbS₂, rev-vdW-DF2) relaxed the minima and paths, which the learned potential PET-MAD-S 1.6 proposed, and the other functionals are single points at its structures. The barriers are unchecked, as we found no measured one for a metal's passage through a known opening. Against related measurements, mostly on supported sheets or bulk crystals, r²SCAN+rVV10 missed two of our marks. Taking a top under the free atom's energy plus 0.3 eV as passable, it gave 4 of 5 reported outcomes (3 of them inferred with DFT's help), but not the only one that was blocked, Au at bilayer silica. For K on graphene it gave a binding 46% (0.46 eV) stronger, and a height just over 7% lower, than those on graphite, against marks of 25% and 7%. It met our marks on 6 bond lengths in graphene's holes (1.2% off on average; 4 are EXAFS fits of N-doped carbon powders) and on adatoms' sites and magnetism (5 of 6 right, but not Co's site). The search can miss a lower path or minimum. A second one, with other random starts and twice the effort, moved 5 of 58 random cases' barriers by over 0.1 eV: one down by 0.4 eV (53%), and four up by 8 to 14%. Another learned potential led DFT to a barrier over 0.1 eV lower in 2 of 27 (by 4 to 5%), and to such a deeper minimum in 1 of 28 (by 7% of its binding). Cells about twice as large moved 10 barriers by 0.05 eV on average (1.5% of their mean, but 45% of the smallest), and their binding energies by up to 7%, though the cases that depend most on the k-mesh weren't among them. In 4 cases VASP, on the same structures, differed by up to 0.02 eV in the barrier (at most 8%) and up to 0.13 eV in the binding energy (29% of that one)."], "members": [{"member": "0%", "r²SCAN+rVV10": 0.84, "HSE06+rVV10": 0.7, "rev-vdW-DF2": 0.91, "RPBE": 0.37}, {"member": "2%", "r²SCAN+rVV10": 0.94, "HSE06+rVV10": 0.79, "rev-vdW-DF2": 1.01, "RPBE": 0.47}, {"member": "4%", "r²SCAN+rVV10": 1.05, "HSE06+rVV10": 0.9, "rev-vdW-DF2": 1.12, "RPBE": 0.59}, {"member": "6%", "r²SCAN+rVV10": 1.17, "HSE06+rVV10": 1.01, "rev-vdW-DF2": 1.24, "RPBE": 0.71}], "agreement": {"margin": 0.1, "all methods": {"on_each_member's_sign": {"agree": 4, "disagree": 0}, "on_each_pair's_order": {"agree": 5, "disagree": 0, "too_close_to_tell": 1}}, "HSE06+rVV10 against r²SCAN+rVV10": {"on_each_member's_sign": {"agree": 4, "disagree": 0}, "on_each_pair's_order": {"agree": 5, "disagree": 0, "too_close_to_tell": 1}, "mean_difference": -0.15, "mean_absolute_difference_as_percent_of_the_mean_size": 15.0, "mean_absolute_difference_in_changes_between_members_as_percent_of_their_mean_size": 5.5}, "rev-vdW-DF2 against r²SCAN+rVV10": {"on_each_member's_sign": {"agree": 4, "disagree": 0}, "on_each_pair's_order": {"agree": 5, "disagree": 0, "too_close_to_tell": 1}, "mean_difference": 0.07, "mean_absolute_difference_as_percent_of_the_mean_size": 7.0, "mean_absolute_difference_in_changes_between_members_as_percent_of_their_mean_size": 0.0}, "RPBE against r²SCAN+rVV10": {"on_each_member's_sign": {"agree": 4, "disagree": 0}, "on_each_pair's_order": {"agree": 5, "disagree": 0, "too_close_to_tell": 1}, "mean_difference": -0.465, "mean_absolute_difference_as_percent_of_the_mean_size": 46.5, "mean_absolute_difference_in_changes_between_members_as_percent_of_their_mean_size": 3.6}}}]}